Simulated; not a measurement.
{"formula": "YbCrMnP2", "space_group": "I-4m2", "property": "optical response and colour of a metal", "method": {"name": "r²SCAN", "program": "dft", "known_error": "In our tests on 21 metals, its reflectance near 633 nm missed the measured one by 4 percentage points in the median, but by 19 to 28 in copper, TiN and AuAl₂, and in an earlier test by 38 in VN."}, "notes": ["The spectrum is that of independent particles, without local fields or spin–orbit coupling. The free electrons' damping isn't calculated, but taken as 0.1 eV. The transitions between bands are smeared by 0.1 eV, and their lifetimes, which would smooth peaks and dips, are left out.", "A reflectance is a flat surface's at normal incidence, and the colour is that of its mirror reflection in daylight. They and ε are means over polarisations. The film is free-standing and has that mean ε, and the sunlight is AM1.5G. The sphere is far smaller than the wavelength, and a value for a range is a mean over photon energy. The dip is the lowest clear local minimum from 390 to 750 nm, and its place is only rough.", "These are the figures of the magnetic order that is given, and can change much with that order. The plasma energy and colour can be far off if the moments are false. Correlation, which makes the electrons of a narrow f band heavier, is left out, so the real plasma energies are probably lower. r²SCAN misplaces the f levels of Yb, so the transitions from or to them are unreliable.", "The lowest plasmon is taken as the first energy at which ε₁ rises through zero with an ε₂ under 2, or under 5 if that zero is sharp. The strongest peak of energy loss can lie far higher. Over 8 eV ε₁ often grazes zero, so the plasmon can be many eV wide, and another zero could have counted. Its energy hasn't been tested against measurement.", "The remaining notes are on the crystal's structure and ground state.", "r²SCAN binds trivalent Yb too weakly, by about 0.6 eV for each Yb atom beyond its usual error, and divalent YbCl₂ by 0.4, in our tests against measurement. It also puts Yb's filled 4f levels too high, which narrows the gap of a compound of divalent Yb or closes it. r²SCAN puts the magnetic metals Cr, Fe and Co too low in energy beside many of their compounds, so one that has been made can seem unstable, most of all where that element is among its competing phases.", "r²SCAN can give a metal moments that are too large, or that the real one lacks, and can choose the wrong order."], "caution": "The crystal's structure or ground state is in some doubt; see the notes after the results.", "structure": {"cell": {"a": 3.849, "c": 11.223}, "sites": [["Yb", "2a", 0, 0, 0], ["Cr", "2c", 0, 0.5, 0.25], ["Mn", "2d", 0, 0.5, 0.75], ["P", "4e", 0, 0, 0.3751]], "relaxed_in": "r²SCAN", "starting_structure": "a calculated one from the Open Quantum Materials Database"}, "values": {"unscreened_plasma_energy_of_free_electrons_eV": 2.02, "polarisation_of_plasmon_and_onset": "none, as they are those of the mean ε", "lowest_plasmon_eV": 18.09, "interband_onset_eV": null, "reflectance_percent": {"450 nm": 40, "550 nm": 43, "633 nm": 42, "650 nm": 43}, "permittivity_at_633_nm": {"ε1": 5.5, "ε2": 14}, "dip_in_reflectance": {"wavelength_nm": 480, "reflectance_percent": 39}, "interband_ε2": {"0.5 eV": 30, "0.75 eV": 24, "1 eV": 19, "1.25 eV": 19, "1.5 eV": 18, "2 eV": 13, "3 eV": 14, "5 eV": 8.3}, "colour_CIELAB": {"L*": 71, "a*": -1, "b*": 2, "C*": 2}, "sunlight_absorbed_by_an_opaque_piece_percent": 54, "daylight_through_a_10_nm_film_percent": 32, "width_of_hyperbolic_range_eV": 0.0, "absorption_of_a_small_sphere_in_water_um2_per_um3": {"400 to 700 nm": 14, "700 to 1350 nm": 5.5}, "mean_interband_ε2_from_800_to_2500_nm": 22}, "ground_state": {"method": "r²SCAN", "program": "dft", "energy_above_hull_meV_per_atom": 10, "magnetic_order": "ferrimagnetic"}, "notes_on_the_results": {"notes": ["The free electrons' plasma energy is 2.02 eV (2.0 across c and 2.1 along c). The mean ε₁ first rises through zero at 0.31 eV, but with an ε₂ of 31 that is too damped to count as a plasmon. The lowest zero that is sharp, or has little loss, is the plasmon at 18.09 eV.", "Up to 8 eV, the mean ε₂ of the transitions between bands has local peaks of 32 at 0.6 eV and 9.5 at 5.2 eV. It is already over 1 at 0.3 eV, the lowest energy that is looked at, so no onset is given. A clear window, in which it stays under 1 just above the plasmon, is looked for only where the plasmon lies under 5 eV.", "At 633 nm, depending on the polarisation, it reflects 40% across c and 46% along c, a contrast of 5 points by the unrounded values.", "Between 0.5 and 5 eV, a small sphere of it in water absorbs with its most prominent peak at 4.36 eV, where its cross-section for each volume is 43 μm² per μm³ and ε is 0.41 + 7.4i for the polarisation that absorbs most. The sphere's plasmon needs ε₁ near −3.5 and a small ε₂.", "From 7.02 eV to 7.94 eV, ε₁ is negative for one polarisation and positive for another, and that is the widest of several such stretches. But to count as hyperbolic it has to be larger in size than ε₂ in both, and no such range is 0.05 eV wide. Within that stretch it comes nearest at 7.60 eV, where ε is 0.70 + 6.1i across c and −1.7 + 4.9i along c.", "The remaining notes are on the crystal's structure and ground state.", "Spin–orbit coupling takes the ground state's density of states at the Fermi level from 0.66 to 0.84 per eV per atom. So large a change may come from a sharp peak, and is then unreliable."]}, "run_times": {"this_property": ["r²SCAN single point with independent-particle optics (5 atoms, 1,200 k-points, 41 empty bands, k·p interpolation between the k-points, spin-polarised): 42 min on 4 vCPUs (Intel Xeon)."]}}